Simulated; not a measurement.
{"formula": "Sr2AuRhO6", "space_group": "C2/m", "property": "effective masses", "method": {"name": "r²SCAN without spin–orbit coupling or phonons, as the bare bands' conductivity masses, averaged over each edge's carriers at 300 K", "program": "The DFT code and BoltzTraP2 26.3.1"}, "notes": ["A carrier's mass is the harmonic mean over directions.", "The distance to the next band is the least at one k-point, among the states within 0.1 eV of the edge.", "Spin–orbit coupling on its heavy atoms can change the masses markedly.", "The moments are held in their order, which a real crystal may have lost at 300 K. Another order, even of nearly the same energy, can halve or double a heavy mass.", "The remaining notes are on the crystal's structure and ground state.", "The magnetic orders were compared without spin–orbit coupling, which is strong on Rh, and can change which is lowest.", "r²SCAN can choose the wrong magnetic order, or give one to a crystal that really has none."], "caution": "Some of these results are doubtful; see the notes after them.", "structure": {"cell": {"a": 10.674, "b": 5.41, "c": 5.145, "beta": 111.67}, "sites": [["Sr", "4i", 0.2313, 0, 0.7111], ["Au", "2a", 0, 0, 0], ["Rh", "2d", 0, 0.5, 0.5], ["O", "4i", 0.3273, 0, 0.2266], ["O", "8j", 0.0773, 0.2467, 0.3068]], "relaxed_in": "r²SCAN", "starting_structure": "a calculated one from the Alexandria database"}, "values": {"electron_mass_mₑ": 6.1, "electron_masses_by_direction_mₑ": {"along b": 4.0, "at 4° from c": 6.1, "at 4° from the normal to the bc plane": 13}, "electron_density_of_states_mass_mₑ": 4.4, "effective_density_of_conduction_states_at_300_K_per_cm3": 2.3e+20, "distance_to_the_next_conduction_band_of_its_spin_eV": 0.07, "hole_mass_mₑ": 3.2, "hole_masses_by_direction_mₑ": {"along c": 1.7, "along b": 3.2, "normal to the bc plane": 21}, "hole_density_of_states_mass_mₑ": 3.4, "effective_density_of_valence_states_at_300_K_per_cm3": 1.6e+20, "distance_to_the_next_valence_band_of_its_spin_eV": 0.25}, "ground_state": {"method": "r²SCAN", "program": "dft", "energy_above_hull_meV_per_atom": 60, "magnetic_order": "antiferromagnetic", "kind_of_order_is_decided_in_this_method": false}, "notes_on_the_results": {"notes": ["The gap of these bands, 0.28 eV, is well under HSE06's, 1.66, but HSE06 can overstate the gaps of such compounds, so either may be the nearer.", "The real crystal may be a metal, without these band edges.", "The magnetic cell is twice as large as the crystal's primitive cell. That folds the bands, so the next band can be the same one, brought from another wavevector.", "The remaining notes are on the crystal's structure and ground state.", "The magnetic order is undecided, since the lowest states are too close to rank with confidence.", "The gap depends on the order: in r²SCAN and on the same k-points, another state, with a net moment of 2.0 μB per formula unit, has a gap that is 0.11 eV narrower.", "Without a U, the gap in r²SCAN of a compound with moments on an open d shell can be several times too narrow."], "on_the_method": {"known_error": "We have no test on magnets or on bands as narrow as its electrons' and holes', whose masses depend strongly on the functional, and whose real carriers often hop as small polarons."}}, "run_times": {"this_property": ["r²SCAN single point with band energies, 5 runs (20 atoms, 150 k-points, spin-polarised): from 19 s (bands at 57 k-points) to 46 s (bands at 320 k-points) on 16 vCPUs (AMD EPYC), summing to 2.8 min.", "BoltzTraP2, band interpolation and Boltzmann transport (20 atoms, 8 bands, 427 irreducible k-points): 8 s on 4 vCPUs (AMD EPYC).", "Together these used 46 vCPU-minutes."]}}